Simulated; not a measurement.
{"material": "I4₁md TaAs(103) on P6/mmm TaB₂(10-11)", "family": "joints between two conductors", "design": {"substrate": "TaB2", "film": "TaAs", "fit": 1}, "method": "One abrupt interface between two stoichiometric slabs in vacuum, at 0 K, with the film strained to the substrate. Indices are on the axes of each space group's standard setting. Each crystal was relaxed beforehand in r²SCAN+rVV10 in VASP. The learned potential PET-MAD ranked its faces and endings, and with D3 chose the arrangement, and but for magnetic metals and some other magnets set the film's thinning and inner displacements and each slab's far face, which DFT holds as they are. r²SCAN+rVV10 in our DFT code (PAW, 480 eV, dipole correction) relaxed up to 6 Å on each side of the interface, and the same atoms of each slab alone, for up to three pairs of endings. The values are those of the pair with the highest work of separation less the cost of its two cuts, which is the potential's less what the bare slabs gain in DFT.", "check_against_measurements": {"summary": "The works were compared with published values for 30 pairs. The 6 pairs of solid elements, whose values rest on estimated surface energies, were 0.27 J/m² off (root mean square), but the 24 of a metal on a carbide, nitride or boride, mostly measured as liquid drops and then raised by 28% (the median by which the solid metals' calculated surface energies exceed their liquids' measured surface tensions), were 1.3 J/m² too high on average, and their differences hardly beat predicting none (1.15 against 1.26 J/m²). The work functions of 41 faces, nearly all of elements, were 0.31 eV off, and 0.11 eV too low on average. Works between other compounds, and the distance, are unchecked. About a fifth of the library was added after this comparison: most of its magnets, ordered alloys and semimetals, every crystal of over 24 atoms, and those with Pr, Nd or a noble gas.", "properties": {"work of separation": {"bar": "missed, with an error in a change of 1.18 J/m², against a bar of 0.45 and 1.44 for predicting no change", "least_change_taken_as_resolved": "1.45 J/m²"}, "contact potential": {"bar": "missed, with an error in a change of 0.41 eV, against a bar of 0.30 and 0.82 for predicting no change", "least_change_taken_as_resolved": "0.45 eV"}}}, "warnings": ["Nothing tests how far the two crystals would react in time, or whether this interface could be grown. Other faces, endings or oxygen contents can give very different values."], "caution": "Some of these results are doubtful; see the notes after them.", "substrate": {"formula": "TaB2", "space_group": "P6/mmm", "lattice_lengths_A": [3.082, 3.082, 3.31], "face": "(10-11)", "cells_in_the_ending": 1, "outer_planes_before_relaxing": "B, Ta at 0.3 Å, B at 0.7 Å, B at 2.1 Å", "on_the_relaxed_bare_face": "each element's outermost atom lies at a depth of 0.0 Å for B and 0.4 Å for Ta", "bare_work_function_eV": 4.5}, "film": {"formula": "TaAs", "space_group": "I4_1md", "lattice_lengths_A": [3.437, 3.437, 11.67], "face": "(103)", "cells_in_the_ending": 1, "outer_planes_before_relaxing": "As, TaAs at 0.6 Å, Ta at 1.3 Å, As at 2.6 Å", "on_the_relaxed_bare_face": "each element's outermost atom lies at a depth of 0.0 Å for As and 0.9 Å for Ta", "note": "The lattice lengths are the unstrained crystal's, and the bare levels the strained film's.", "bare_work_function_eV": 4.88}, "fit": "3 cells of TaAs(103) on 6 of TaB₂(10-11), with [33-1] along [2-1-1-3], in 78.6 Å² and 168 atoms; the film is strained by +2.1% and −4.1% in the plane and +0.7% along its normal", "values": {"work_of_separation_J_per_m2": 1.75, "shortest_distance_across_A": 2.05, "contact_potential_eV": 0.38}, "standard_errors": {}, "definitions": {"work_of_separation_J_per_m2": "The energy to part the interface into two relaxed slabs, with the film still strained.", "shortest_distance_across_A": "The shortest distance between an atom of the substrate and one of the film.", "contact_potential_eV": "The film's work function less the substrate's, on the bare faces that join."}, "search": ["the learned potential PET-MAD, with D3's dispersion, relaxed 32 placings, and has a work of separation of 2.28 J/m² for this one", "TaB₂ ends, before relaxing and in one cell of its face, in B, Ta at 0.3 Å, B at 0.7 Å, B at 2.1 Å", "TaAs ends, before relaxing and in one cell of its face, in As, TaAs at 0.6 Å, Ta at 1.3 Å, As at 2.6 Å"], "other_endings": [], "bonding": "shortest distance across 2.05 Å (As–B, the film's atom first); contacts within 1.17 times their covalent radii and 0.7 Å of both atoms' shortest: As–B 2.5 per nm² at 2.05–2.12 Å, Ta–B 5.1 per nm² at 2.41–2.75 Å, As–Ta 7.6 per nm² at 2.56–3.05 Å, Ta–Ta 5.1 per nm² at 3.08–3.53 Å", "structure": {"cell_A": [[-3.082, -8.505, 0.0], [9.246, 0.0, 0.0], [0.0, 0.0, 38.4]], "symbols": "B Ta B B Ta B B Ta B B Ta B B Ta B B Ta B B Ta B B Ta B B Ta B B Ta B B Ta B B Ta B B Ta B B Ta B B Ta B B Ta B B Ta B B Ta B B Ta B B Ta B B Ta B B Ta B B Ta B B Ta B B Ta B B Ta B B Ta B B Ta B B Ta B B Ta B B Ta B B Ta B B Ta B B Ta B B Ta B B Ta B Ta Ta As As Ta Ta As As Ta Ta As As Ta Ta As As Ta Ta As As Ta Ta As As Ta Ta As As Ta Ta As As Ta Ta As As Ta Ta As As Ta Ta As As Ta Ta As As Ta Ta As As Ta Ta As As Ta Ta As As", "substrate_atoms": 108, "positions_from_the_learned_potential_A": [[7.71, -2.41, 7.11], [0.0, -4.19, 7.51], [0.0, -1.76, 7.38], [0.0, -0.67, 9.15], [7.71, -2.48, 9.51], [7.71, -0.07, 9.83], [0.0, -3.18, 11.22], [0.0, -0.77, 11.56], [7.7, -2.62, 11.91], [7.7, -1.5, 13.3], [0.0, -3.36, 13.64], [0.01, -0.95, 13.98], [7.7, -4.07, 15.36], [7.69, -1.66, 15.69], [0.0, -3.49, 16.06], [-0.03, -2.36, 17.47], [7.68, -4.24, 17.72], [7.72, -1.85, 18.07], [1.54, -2.41, 7.11], [3.08, -4.19, 7.51], [3.08, -1.76, 7.38], [3.08, -0.67, 9.15], [1.54, -2.48, 9.51], [1.54, -0.07, 9.83], [3.08, -3.18, 11.22], [3.08, -0.77, 11.56], [1.54, -2.62, 11.91], [1.54, -1.5, 13.3], [3.08, -3.36, 13.65], [3.09, -0.95, 14.0], [1.54, -4.06, 15.39], [1.55, -1.66, 15.74], [3.07, -3.49, 16.1], [3.1, -2.36, 17.6], [1.52, -4.19, 17.8], [1.53, -1.71, 18.19], [6.17, -6.67, 7.11], [-1.54, -8.45, 7.51], [-1.54, -6.01, 7.38], [-1.54, -4.92, 9.15], [6.17, -6.73, 9.51], [6.16, -4.33, 9.83], [-1.54, -7.43, 11.22], [-1.54, -5.02, 11.56], [6.16, -6.87, 11.91], [6.16, -5.76, 13.3], [-1.53, -7.6, 13.63], [-1.54, -5.19, 13.98], [6.17, -8.31, 15.34], [6.17, -5.92, 15.7], [-1.51, -7.73, 16.07], [-1.52, -6.62, 17.59], [6.16, -8.44, 17.64], [6.13, -6.04, 18.06], [4.62, -2.41, 7.11], [6.17, -4.19, 7.51], [6.17, -1.76, 7.38], [6.17, -0.67, 9.15], [4.62, -2.48, 9.51], [4.62, -0.07, 9.83], [6.16, -3.18, 11.22], [6.16, -0.77, 11.56], [4.62, -2.62, 11.91], [4.62, -1.5, 13.3], [6.16, -3.35, 13.64], [6.15, -0.95, 13.99], [4.62, -4.07, 15.37], [4.61, -1.67, 15.76], [6.16, -3.49, 16.05], [6.18, -2.41, 17.53], [4.63, -4.23, 17.73], [4.67, -1.84, 18.24], [0.0, -6.67, 7.11], [1.54, -8.45, 7.51], [1.54, -6.01, 7.38], [1.54, -4.92, 9.15], [0.0, -6.73, 9.51], [0.0, -4.33, 9.83], [1.54, -7.43, 11.22], [1.54, -5.02, 11.56], [0.0, -6.87, 11.91], [-0.0, -5.76, 13.3], [1.54, -7.6, 13.64], [1.54, -5.19, 13.98], [0.01, -8.32, 15.39], [0.0, -5.9, 15.68], [1.54, -7.76, 16.07], [1.53, -6.63, 17.47], [0.01, -8.45, 17.82], [0.04, -6.02, 18.11], [3.08, -6.67, 7.11], [4.62, -8.45, 7.51], [4.62, -6.01, 7.38], [4.62, -4.92, 9.15], [3.08, -6.73, 9.51], [3.08, -4.33, 9.83], [4.62, -7.43, 11.22], [4.62, -5.02, 11.56], [3.08, -6.87, 11.91], [3.08, -5.76, 13.3], [4.62, -7.61, 13.63], [4.63, -5.2, 13.98], [3.07, -8.33, 15.38], [3.07, -5.9, 15.67], [4.61, -7.75, 16.02], [4.61, -6.64, 17.42], [3.11, -8.5, 17.78], [3.07, -6.14, 17.99], [3.01, -5.41, 30.87], [5.73, -3.47, 30.52], [0.52, -5.05, 31.29], [3.29, -3.06, 30.05], [1.31, -6.59, 29.06], [3.84, -4.81, 28.14], [6.0, -3.36, 28.07], [1.31, -4.45, 27.47], [4.58, -2.22, 26.22], [2.01, -6.08, 25.53], [4.14, -4.67, 25.55], [6.72, -2.86, 24.85], [2.79, -3.49, 23.64], [5.33, -1.66, 22.93], [2.34, -5.94, 23.01], [4.89, -4.08, 22.2], [0.98, -4.85, 21.1], [3.53, -2.84, 20.19], [5.69, -1.48, 20.3], [3.19, -5.36, 19.85], [5.06, -8.24, 30.87], [-1.46, -6.31, 30.52], [2.57, -7.89, 31.29], [5.34, -5.9, 30.05], [6.45, -0.92, 29.06], [5.89, -7.65, 28.14], [-1.19, -6.2, 28.07], [3.36, -7.28, 27.47], [6.64, -5.05, 26.22], [7.15, -0.41, 25.53], [6.2, -7.5, 25.55], [-0.47, -5.69, 24.85], [4.85, -6.29, 23.63], [7.37, -4.52, 22.93], [7.46, -0.24, 23.02], [-2.27, -6.97, 22.26], [2.98, -7.6, 21.12], [5.69, -5.72, 20.37], [-1.45, -4.36, 20.37], [5.13, -8.2, 19.94], [0.95, -2.57, 30.87], [3.67, -0.64, 30.52], [7.71, -2.22, 31.29], [1.23, -0.23, 30.05], [-0.74, -3.76, 29.06], [1.78, -1.98, 28.14], [3.95, -0.53, 28.07], [8.5, -1.61, 27.47], [-0.55, -7.89, 26.22], [-0.04, -3.25, 25.53], [2.09, -1.83, 25.55], [4.66, -0.02, 24.85], [0.72, -0.66, 23.63], [0.2, -7.37, 22.92], [0.3, -3.15, 23.01], [2.86, -1.29, 22.27], [8.1, -1.94, 21.19], [1.45, -0.2, 20.38], [0.53, -7.28, 20.25], [0.99, -2.63, 19.98]], "relaxed_positions_A": [[7.71, -2.41, 7.11], [0.0, -4.19, 7.51], [0.0, -1.76, 7.38], [0.0, -0.67, 9.15], [7.71, -2.48, 9.51], [7.71, -0.07, 9.83], [0.0, -3.18, 11.22], [0.0, -0.77, 11.56], [7.7, -2.62, 11.91], [7.7, -1.5, 13.3], [-0.0, -3.35, 13.63], [0.01, -0.94, 13.99], [7.7, -4.06, 15.37], [7.69, -1.66, 15.69], [-0.01, -3.48, 16.08], [-0.04, -2.34, 17.5], [7.69, -4.21, 17.73], [7.7, -1.83, 18.09], [1.54, -2.41, 7.11], [3.08, -4.19, 7.51], [3.08, -1.76, 7.38], [3.08, -0.67, 9.15], [1.54, -2.48, 9.51], [1.54, -0.07, 9.83], [3.08, -3.18, 11.22], [3.08, -0.77, 11.56], [1.54, -2.62, 11.91], [1.54, -1.5, 13.3], [3.07, -3.36, 13.65], [3.08, -0.94, 14.0], [1.53, -4.05, 15.41], [1.53, -1.65, 15.74], [3.06, -3.48, 16.12], [3.1, -2.34, 17.62], [1.51, -4.18, 17.8], [1.52, -1.7, 18.22], [6.17, -6.67, 7.11], [-1.54, -8.45, 7.51], [-1.54, -6.01, 7.38], [-1.54, -4.92, 9.15], [6.17, -6.73, 9.51], [6.16, -4.33, 9.83], [-1.54, -7.43, 11.22], [-1.54, -5.02, 11.56], [6.16, -6.87, 11.91], [6.16, -5.76, 13.3], [-1.55, -7.6, 13.63], [-1.54, -5.18, 13.98], [6.16, -8.3, 15.35], [6.17, -5.92, 15.72], [-1.52, -7.73, 16.09], [-1.52, -6.59, 17.62], [6.16, -8.41, 17.66], [6.13, -6.02, 18.1], [4.62, -2.41, 7.11], [6.17, -4.19, 7.51], [6.17, -1.76, 7.38], [6.17, -0.67, 9.15], [4.62, -2.48, 9.51], [4.62, -0.07, 9.83], [6.16, -3.18, 11.22], [6.16, -0.77, 11.56], [4.62, -2.62, 11.91], [4.62, -1.5, 13.3], [6.15, -3.34, 13.63], [6.15, -0.93, 13.99], [4.61, -4.06, 15.39], [4.6, -1.66, 15.75], [6.16, -3.49, 16.07], [6.17, -2.4, 17.55], [4.63, -4.22, 17.73], [4.65, -1.84, 18.26], [0.0, -6.67, 7.11], [1.54, -8.45, 7.51], [1.54, -6.01, 7.38], [1.54, -4.92, 9.15], [0.0, -6.73, 9.51], [0.0, -4.33, 9.83], [1.54, -7.43, 11.22], [1.54, -5.02, 11.56], [0.0, -6.87, 11.91], [0.0, -5.76, 13.3], [1.54, -7.6, 13.63], [1.54, -5.18, 13.98], [-0.0, -8.31, 15.39], [-0.0, -5.89, 15.67], [1.54, -7.76, 16.09], [1.53, -6.62, 17.49], [0.01, -8.42, 17.8], [0.02, -6.0, 18.12], [3.08, -6.67, 7.11], [4.62, -8.45, 7.51], [4.62, -6.01, 7.38], [4.62, -4.92, 9.15], [3.08, -6.73, 9.51], [3.08, -4.33, 9.83], [4.62, -7.43, 11.22], [4.62, -5.02, 11.56], [3.08, -6.87, 11.91], [3.08, -5.76, 13.3], [4.62, -7.59, 13.63], [4.63, -5.18, 13.99], [3.06, -8.32, 15.38], [3.06, -5.9, 15.67], [4.6, -7.75, 16.04], [4.61, -6.62, 17.43], [3.1, -8.48, 17.77], [3.07, -6.13, 18.03], [2.99, -5.44, 30.96], [5.71, -3.5, 30.61], [0.5, -5.08, 31.39], [3.27, -3.09, 30.14], [1.29, -6.62, 29.15], [3.81, -4.85, 28.23], [5.98, -3.39, 28.17], [1.29, -4.48, 27.57], [4.56, -2.25, 26.31], [1.99, -6.11, 25.63], [4.12, -4.7, 25.64], [6.7, -2.89, 24.94], [2.78, -3.51, 23.73], [5.33, -1.68, 23.03], [2.32, -5.96, 23.08], [4.9, -4.1, 22.3], [0.97, -4.89, 21.16], [3.57, -2.85, 20.28], [5.71, -1.47, 20.39], [3.2, -5.33, 19.91], [5.04, -8.28, 30.96], [-1.48, -6.34, 30.61], [2.55, -7.92, 31.39], [5.32, -5.93, 30.14], [6.43, -0.95, 29.15], [5.87, -7.68, 28.23], [-1.21, -6.23, 28.17], [3.34, -7.32, 27.57], [6.62, -5.08, 26.31], [7.13, -0.44, 25.63], [6.18, -7.53, 25.64], [-0.49, -5.72, 24.94], [4.84, -6.32, 23.72], [7.38, -4.54, 23.01], [7.44, -0.26, 23.09], [-2.27, -6.99, 22.34], [3.0, -7.59, 21.19], [5.67, -5.74, 20.45], [-1.47, -4.36, 20.43], [5.16, -8.2, 20.01], [0.93, -2.61, 30.96], [3.65, -0.67, 30.61], [7.69, -2.25, 31.39], [1.21, -0.26, 30.14], [-0.76, -3.79, 29.15], [1.76, -2.01, 28.23], [3.93, -0.56, 28.17], [8.48, -1.65, 27.57], [-0.58, -7.92, 26.31], [-0.06, -3.28, 25.63], [2.07, -1.86, 25.64], [4.64, -0.05, 24.94], [0.72, -0.68, 23.71], [0.2, -7.38, 23.0], [0.28, -3.17, 23.07], [2.87, -1.32, 22.34], [8.1, -1.94, 21.26], [1.45, -0.23, 20.44], [0.53, -7.31, 20.32], [1.04, -2.66, 20.05]], "largest_force_eV_per_A": 0.051}, "notes_on_the_results": {"warnings": ["TaAs has few states at its Fermi level, which its faces, strain or doping can therefore move, and it's calculated without spin–orbit coupling."]}, "run_times": ["structure search with the learned potential PET-MAD and D3 (168 atoms): 181 s on 16 vCPUs (AMD EPYC).", "r²SCAN+rVV10 relaxation of a slab in our DFT code, 3 runs (60 to 168 atoms): 66 to 230 s each on 16 vCPUs (AMD EPYC, Intel Xeon).", "r²SCAN+rVV10 single point of a slab in our DFT code (168 atoms): 381 s on 60 vCPUs (Intel Xeon).", "r²SCAN+rVV10 single point of a slab in our DFT code, 2 runs (60 to 108 atoms): 267 to 780 s each on 16 vCPUs (Intel Xeon)."]}